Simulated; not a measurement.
{"formula": "CaMg2WO6", "space_group": "R3", "property": "dielectric response", "method": {"name": "r²SCAN perturbation theory, at 0 K", "program": "dft", "known_error": "In our tests against measurements, in r²SCAN, electronic permittivities under 5, in transition metals' compounds, were typically 10% off (4 crystals), and static ones under 20 were 4% off (85, mostly measured at room temperature)."}, "notes": ["The indices and the reflectance, at normal incidence, hold well below the gap and above the vibrations, and the polarisability is by Clausius and Mossotti's relation. A single permittivity is a mean over directions, and the single index and the reflectance follow from the mean electronic permittivity. The principal indices are listed lowest first, and the birefringence is their spread.", "Tensors have x along a and y in the plane of a and b, and a Born tensor is that of the atom at its site's listed position, with a row for each direction of the field. An element's sites are numbered in the structure's order.", "The listed frequencies are harmonic, at Γ and transverse, with each degenerate set given once. Stability away from Γ wasn't calculated.", "The static permittivity is for a cell that keeps its shape, so it leaves out any part from a piezoelectric strain.", "The values leave out spin–orbit coupling.", "The remaining notes are on the crystal's structure and ground state.", "In a wide-gap oxide of Ti, V, Nb, Ta, Mo or W, the gap in r²SCAN is typically 0 to 15% below the measured edge of absorption, by our tests.", "With spin–orbit coupling a gap in r²SCAN is usually too narrow, so it needn't be nearer the real one than the gap without."], "structure": {"cell": {"a": 5.282, "c": 14.267}, "sites": [["Ca", "3a", 0, 0, 0], ["Mg", "3a", 0, 0, 0.217], ["Mg", "3a", 0, 0, 0.7192], ["W", "3a", 0, 0, 0.5173], ["O", "9b", 0.0258, 0.3445, 0.121], ["O", "9b", 0.0767, 0.7054, 0.2761]], "relaxed_in": "r²SCAN", "starting_structure": "a calculated one from the Alexandria database"}, "values": {"static_permittivity": 14.4, "electronic_permittivity": 3.83, "ionic_permittivity": 10.6, "refractive_index": 1.96, "principal_refractive_indices": [1.932, 1.968, 1.968], "birefringence": 0.036, "reflectance_below_the_gap": 0.105, "electronic_polarisability_Å3_per_formula_unit": 13.3, "static_permittivity_tensor": [[13.8, 0, 0], [0, 13.8, 0], [0, 0, 15.6]], "electronic_permittivity_tensor": [[3.87, 0, 0], [0, 3.87, 0], [0, 0, 3.73]], "born_charges_e": [{"site": "Ca", "mean": 2.72, "tensor": [[2.74, 0.39, 0], [-0.39, 2.74, 0], [0, 0, 2.67]]}, {"site": "Mg1", "mean": 1.99, "tensor": [[2.37, 0.07, 0], [-0.07, 2.37, 0], [0, 0, 1.24]]}, {"site": "Mg2", "mean": 2.24, "tensor": [[1.98, -0.35, 0], [0.35, 1.98, 0], [0, 0, 2.76]]}, {"site": "W", "mean": 6.55, "tensor": [[6.75, -0.19, 0], [0.19, 6.75, 0], [0, 0, 6.16]]}, {"site": "O1", "mean": -2.27, "tensor": [[-1.83, -0.7, -0.5], [-0.68, -2.95, -0.84], [-0.62, -1.08, -2.02]]}, {"site": "O2", "mean": -2.23, "tensor": [[-2.82, 0.09, 1.05], [0.02, -1.63, 0.11], [0.75, 0.18, -2.25]]}], "infrared_active_frequencies_cm-1": [165, 214, 223, 235, 274, 298, 310, 340, 358, 363, 382, 416, 499, 546, 584, 629, 635, 797], "permittivity_that_each_adds": [0.15, 0.51, 2.1, 1.93, 0.1, 0.44, 0.74, 0.06, 1.22, 0.0, 0.36, 0.63, 1.46, 0.44, 0.0, 0.31, 0.09, 0.01], "other_optical_frequencies_cm-1": [], "highest_polar_longitudinal_frequency_cm-1": 804}, "ground_state": {"method": "r²SCAN", "program": "dft", "energy_above_hull_meV_per_atom": 83, "magnetic_order": "none"}, "notes_on_the_results": {"notes": ["Of the 10.6 that the ions add to the mean permittivity, 2.10 comes from the vibration at 223 cm⁻¹ (kinetic energy 34% O, 32% Mg, 23% Ca and 10% W), 1.93 from that at 235 cm⁻¹ (68% O and 16% Mg) and 1.46 from that at 499 cm⁻¹ (88% O). The lowest vibration that adds 0.1 or more is at 165 cm⁻¹ (48% Ca, 26% Mg and 17% W), and adds 0.15. The polar vibrations' mean frequency, weighted by what each adds and taken over inverse squares, is 282 cm⁻¹.", "The lowest optical vibration's kinetic energy is 48% Ca, 26% Mg and 17% W, and the highest one's 100% O."]}, "run_times": {"this_property": ["r²SCAN DFPT Γ-point phonons, permittivity and Born charges with their ground state (10 atoms, 98 k-points, further k-points of its own for the field's response): 11 s on 16 vCPUs (AMD EPYC)."]}}